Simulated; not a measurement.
{"formula": "MgZn7Se8", "space_group": "F-43m", "property": "a dopant's or impurity's charge states, levels and formation energy", "of": {"defect": "interstitial H"}, "series": ["Guests between the atoms in MgZn7Se8 (F-43m)", "H between the atoms in different crystals"], "results": {"r²SCAN": {"method": {"name": "r²SCAN supercell at one k-point, searched from several starting structures in PBEsol, corrected for its size, and set against HSE06's band edges, with the energies of the states that are stable or nearly so from a larger supercell of 128 atoms", "program": "VASP 6.6.1 for the supercells and the alignment of the band edges, and our DFT code for the host's permittivities, gap in HSE06 and competing phases, with our own scripts for the search, the relaxations and the size correction", "known_error": "As it's run here, 10 levels of interstitial hydrogen were 0.07 eV from measured ones on average, or 25% of their mean depth, and mostly too deep. The tests of the method as it's run here weren't blind: the calculation, and our rules for which values count, were refined after results on those cases had been seen, though nothing was fitted to them. With earlier builds and no larger supercell, a blind test passed our mark on hydrogen in eight semiconductors, whose depths were 0.07 eV from measured ones on average (17% of the mean depth). Formation energies were checked only for 8 interstitial 3d metals in Si, and were 0.43 eV (16%) from measured ones on average, and mostly too low.", "formation_energies": "They are VASP's, all raised by 0.04 eV, which is our DFT code's difference from it on single points at a charge of +1, each with its own elements. That is because VASP's PAW files here are lighter."}, "values": {"host_band_gap_in_HSE06_eV": 2.5, "stable_charges": [1, -1], "transition_levels": [{"charges": "+1/-1", "above_valence_band_eV": 1.65, "below_conduction_band_eV": 0.85}], "formation_energy_with_fermi_level_at_valence_band_top_eV": {"+1": 0.7, "-1": 3.99}, "formation_energy_with_fermi_level_in_mid_gap_eV": 1.94, "growth_for_these_energies": {"favours_the_defect": "most", "chemical_potentials_from_elements_at_0_K_eV": {"H": -0.71}, "in_equilibrium_with": ["H₂ gas at 1000 K and 1 bar"]}}, "bader_charges": {"method": "Bader's partition of r²SCAN's density in our DFT code, on VASP's structures and spins, in units of e. They are usually much smaller than formal charges.", "by_the_cell's_charge": {"+1": {"guest": -0.1, "nearest_neighbours": [{"element": "Se", "count": 1, "mean_charge": -0.33, "in_the_perfect_crystal": -0.84}]}, "−1": {"guest": -0.6, "nearest_neighbours": [{"element": "Mg", "count": 1, "mean_charge": 1.66, "in_the_perfect_crystal": 1.64}, {"element": "Zn", "count": 1, "mean_charge": 0.86, "in_the_perfect_crystal": 0.84}]}}}, "second_code": {"method": "Our DFT code repeated the stable states in r²SCAN as single points on VASP's structures and spins, with its own PAW files and its own energies of the elements. It then searched each for a lower electronic state, with the spin free and the atoms held. The structures, the band edges, any change in a larger supercell and any hydrogen-like estimate are taken from the first calculation, so those aren't checked.", "levels_above_valence_band": {"(+1/−1)": {"VASP_eV": 1.65, "dft_eV": 1.65, "difference_as_percent_of_the_gap": 0.2}}, "formation_energy_from_the_elements_in_mid_gap": {"VASP_eV": 1.2, "dft_eV": 1.23, "difference_as_percent": 3.1}, "search_by_charge": {"+1": "It found no state more than 0.05 eV lower.", "−1": "It found no state more than 0.05 eV lower."}}, "g0w0": {"method": "Our DFT code ran G₀W₀ from r²SCAN, without spin–orbit coupling, on the host's own cell, with a k-mesh of 2×2×2, and on the defect's closed shells, with the supercell's 64 sites and one k-point. A closed shell's quasiparticle gives the level with the atoms held, and our own code corrects that for the cell's size, taking its charge as a point. VASP's energy of the relaxation that follows is added where an electron leaves, and subtracted where one arrives. A level that takes several electrons at once is the mean of its steps. These levels weren't converged in the cell's size or checked against measurements, and a d or f level can depend strongly on the functional from which G₀W₀ starts.", "host's_gap_eV": 2.88, "levels": {"(+1/−1)": {"r²SCAN's_level_as_percent_of_HSE06's_gap": 66, "no_value_in_G₀W₀": "Some of the charge went to a band."}}}}, "HSE06": {"method": {"name": "HSE06 supercell at one k-point, with the atoms relaxed from where r²SCAN left them after a search in PBEsol, and corrected for its size, with r²SCAN's changes of energy in a larger supercell of 128 atoms", "program": "Our DFT code, after the semilocal runs in VASP 6.6.1, with our own scripts for the search, the relaxations and the size correction", "known_error": "As it's run here, 10 levels of interstitial hydrogen were 0.06 eV from measured ones on average, or 23% of their mean depth. The tests of the method as it's run here weren't blind: the calculation, and our rules for which values count, were refined after results on those cases had been seen, though nothing was fitted to them. With an earlier build of VASP, no larger supercell and the atoms held, a blind test passed our mark on hydrogen in eight semiconductors, whose depths were 0.09 eV from measured ones on average (20% of the mean depth)."}, "values": {"host_band_gap_eV": 2.5, "stable_charges": [1, -1], "transition_levels": [{"charges": "+1/-1", "above_valence_band_eV": 1.71, "below_conduction_band_eV": 0.79}]}}, "DD-RSH-CAM": {"method": {"name": "DD-RSH-CAM supercell at one k-point, with the atoms relaxed from where r²SCAN left them after a search in PBEsol, and corrected for its size, with r²SCAN's changes of energy in a larger supercell of 128 atoms", "program": "Our DFT code, after the semilocal runs in VASP 6.6.1, with our own scripts for the search, the relaxations and the size correction", "known_error": "As it's run here, 10 levels of interstitial hydrogen were 0.18 eV from measured ones on average, or 67% of their mean depth, and mostly too deep. We count that as a miss. The tests of the method as it's run here weren't blind: the calculation, and our rules for which values count, were refined after results on those cases had been seen, though nothing was fitted to them. With an earlier build of VASP, no larger supercell and the atoms held, a blind test passed our mark on hydrogen in eight semiconductors, whose depths were 0.13 eV from measured ones on average (29% of the mean depth)."}, "values": {"host_band_gap_eV": 3.2, "stable_charges": [1, -1], "transition_levels": [{"charges": "+1/-1", "above_valence_band_eV": 2.03, "below_conduction_band_eV": 1.17}]}}}, "agreement": "The functionals r²SCAN, HSE06 and DD-RSH-CAM agree that this defect can turn positive (a donor level) or negative (an acceptor level), and that it is stable at a charge of +1 and −1. A level counts here however deep it is, and needn't dope the crystal. The one level that can be compared is (+1/−1): r²SCAN, HSE06 and DD-RSH-CAM put it 66%, 68% and 63% of the way up their gaps, and differ by 5% of the gap. These results aren't independent: the hybrids start from r²SCAN's structures and spins, or from each other's, and try no other charge, and r²SCAN takes HSE06's band edges.", "formation_energy_from_the_elements_in_mid_gap": {"about": "The guest comes from its element at 0 K, and any atom that it replaces returns to its own, so no compound limits their chemical potentials. The Fermi level is in the middle of HSE06's gap, and each method has its own lowest charge there. The elements have r²SCAN's structures and magnetic orders in each method, but for weak moments and moves worth under 0.05 eV, and any change that r²SCAN found in a larger supercell is added in each. Unless it's noted otherwise, the r²SCAN and rev-vdW-DF2 values are VASP's, shifted by our DFT code's difference from it on single points in r²SCAN. The HSE06 value comes from the same code and supercells as its levels, with no dispersion forces. The rev-vdW-DF2 value comes from single points in VASP on r²SCAN's structures and spins, at each charge within 0.5 eV of the lowest in r²SCAN. HSE06's and rev-vdW-DF2's formation energies haven't been checked against measurements.", "r²SCAN": {"program": "VASP, shifted towards our DFT code", "charge": 1, "energy_eV": 1.23}, "HSE06": {"program": "our DFT code", "charge": 1, "energy_eV": 1.23, "by_charge_with_fermi_level_at_valence_band_top_eV": {"+1": -0.02, "−1": 3.39}}, "rev-vdW-DF2": {"program": "VASP, shifted towards our DFT code", "charge": 1, "energy_eV": 1.27}, "agreement": {"on_the_sign": "they agree", "spread_eV": 0.04, "spread_as_percent_of_the_mean_size": 3}}, "explaining_quantities": {"about": "These are for the first supercell, and the charges that came out stable, except those whose energy is only an estimate. Each functional relaxes from the last one's structure, and stops once it's predicted to gain under 8 meV more (16 in r²SCAN, after its first step), so distances may be a few hundredths of an Å off its own minimum, or still the last one's. One k-point can split bonds that should be equal, by as much as 6% for a soft centre in a narrow gap, and so a splitting of that size doesn't show a real distortion. A guest's move off its site may be false too. Orbitals are Kohn–Sham ones at the supercell's one k-point, which misses the band edges, and count from that functional's own valence-band top with no correction for the cell's charge, so they aren't transition levels. The nearest atoms needn't all be bonded.", "host_band_edges_on_r²SCAN's_structure_with_the_mean_potentials_aligned": {"r²SCAN": {"valence_band_top_eV": 0.0, "conduction_band_bottom_eV": 1.95}, "HSE06": {"valence_band_top_eV": -0.34, "conduction_band_bottom_eV": 2.16}}, "host_static_permittivity_in_r²SCAN_principal_values": [9.2, 9.2, 9.2], "r²SCAN": {"moments_and_shares": "within VASP's atomic spheres", "by_charge": {"+1": {"nearest_atoms_Å": {"Se": [1.49, 3.12], "Zn": [2.13, 3.11]}, "largest_move_of_a_host_atom_Å": 0.74, "the_cell's_moment_μB": 0, "highest_filled_orbital": {"eV": -0.19, "percent_on_the_guest": 0}, "lowest_empty_orbital": {"eV": 2.66, "percent_on_the_guest": 3}}, "-1": {"nearest_atoms_Å": {"Zn": [1.66, 2.56, 2.58], "Mg": [1.95]}, "largest_move_of_a_host_atom_Å": 0.78, "the_cell's_moment_μB": 0, "highest_filled_orbital": {"eV": 0.24, "percent_on_the_guest": 21}, "lowest_empty_orbital": {"eV": 2.86, "percent_on_the_guest": 0}}}}, "HSE06": {"moments_and_shares": "Hirshfeld's and Voronoi's, in our DFT code", "by_charge": {"+1": {"nearest_atoms_Å": {"Se": [1.48], "Zn": [2.15, 3.11, 3.14]}, "largest_move_of_a_host_atom_Å": 0.75, "the_cell's_moment_μB": 0, "highest_filled_orbital": {"eV": -0.21, "percent_on_the_guest": 0}, "lowest_empty_orbital": {"eV": 3.26, "percent_on_the_guest": 5}}, "-1": {"nearest_atoms_Å": {"Zn": [1.69, 2.53, 2.54], "Mg": [1.96]}, "largest_move_of_a_host_atom_Å": 0.77, "the_cell's_moment_μB": 0, "highest_filled_orbital": {"eV": 0.2, "percent_on_the_guest": 29}, "lowest_empty_orbital": {"eV": 3.43, "percent_on_the_guest": 0}}}}, "DD-RSH-CAM": {"moments_and_shares": "Hirshfeld's and Voronoi's, in our DFT code", "by_charge": {"+1": {"nearest_atoms_Å": {"Se": [1.47, 3.14], "Zn": [2.16, 3.1]}, "largest_move_of_a_host_atom_Å": 0.76, "the_cell's_moment_μB": 0, "highest_filled_orbital": {"eV": -0.21, "percent_on_the_guest": 0}, "lowest_empty_orbital": {"eV": 3.93, "percent_on_the_guest": 6}}, "-1": {"nearest_atoms_Å": {"Zn": [1.73, 2.5, 2.52], "Mg": [1.94]}, "largest_move_of_a_host_atom_Å": 0.74, "the_cell's_moment_μB": 0, "highest_filled_orbital": {"eV": 0.25, "percent_on_the_guest": 31}, "lowest_empty_orbital": {"eV": 4.12, "percent_on_the_guest": 0}}}}}, "structure": {"host": {"relaxed_in": "r²SCAN", "relaxed_by": "our DFT code", "cell": {"a": 11.404}, "sites": [["Mg", "4a", 0, 0, 0], ["Zn", "4b", 0.5, 0.5, 0.5], ["Zn", "24g", 0.0001, 0.25, 0.25], ["Se", "16e", 0.128, 0.128, 0.128], ["Se", "16e", 0.6251, 0.6251, 0.6251]], "starting_structure": "an ordered model of a disordered alloy, made by putting other elements into a structure from the Materials Project or the Crystallography Open Database and relaxing it with the learned potential PET-OMat"}, "defect_in_r²SCAN": {"supercell_vectors_Å": [[0.0, 11.404, 0.0], [-11.404, 0.0, 0.0], [0.0, 0.0, 11.404]], "the_16_nearest_atoms_from_the_guest_by_charge_Å": {"+1": [["Se", 0.95, -0.71, -0.91], ["Zn", -1.11, 1.39, 1.17], ["Zn", -0.76, -2.03, -2.23], ["Se", -2.2, -0.46, 2.17], ["Zn", 2.26, -2.03, 0.81], ["Zn", 2.24, 1.04, -2.2], ["Se", -2.2, 2.39, -0.68], ["Se", 0.76, 2.42, 2.21], ["Se", -2.12, -3.34, -0.68], ["Se", 0.76, -3.37, 2.14], ["Zn", -3.58, -1.91, 0.71], ["Mg", -0.67, -1.9, 3.61], ["Se", -2.13, -0.47, -3.54], ["Se", 3.58, -0.48, 2.17], ["Zn", -3.58, 0.92, -2.12], ["Zn", 2.16, 0.92, 3.63]], "-1": [["Zn", -0.84, -1.01, 1.01], ["Mg", -1.06, 1.16, -1.16], ["Zn", 1.6, -1.46, -1.38], ["Zn", 1.6, 1.38, 1.47], ["Se", -2.92, -0.05, 0.06], ["Se", 0.24, -0.12, -2.93], ["Se", 0.24, 2.93, 0.13], ["Se", 0.24, 0.01, 2.99], ["Se", 0.24, -3.0, -0.01], ["Se", 3.06, -0.05, 0.06], ["Zn", -4.17, -1.51, -1.39], ["Zn", -4.17, 1.4, 1.52], ["Se", -2.58, 2.74, -2.73], ["Se", -2.58, -2.74, 2.75], ["Zn", -1.25, -1.49, -4.26], ["Zn", -1.25, 4.26, 1.5]]}}}, "notes": {"on all the methods": ["Charges from +1 to −1 were calculated, in a supercell of 64 atoms whose images lie 11.4 Å apart. There, at one mean-value k-point, away from Γ, VASP relaxed 76 defect structures with PBEsol, and then, with r²SCAN, the best at each charge that the defect held. A relaxation stops, often at its first step in the second functional, once it is predicted to gain under 4 meV more in the first or 8 meV in the second (16 after its first step), and that gain is counted. One that runs out of steps may have up to 50 meV left. The size correction (after Kumagai and Oba) uses a static permittivity of 9.2. Of the structures in PBEsol, 48 began from random places, at charges of +1 and −1. An earlier best structure at each such charge was also relaxed further in PBEsol, towards a tolerance of 0.2 meV. Where PBEsol left other forms near the best there, the lowest few were relaxed in r²SCAN too. Last, four in PBEsol began from the best structure of a nearby charge. That stage, with its finds carried to nearby charges, lowered the first supercell's own state by 0.08 eV at +1. Since the first supercell's size can decide between close structures, six more of them, at charges of +1 and −1, were relaxed in r²SCAN in a larger one too. No clearly lower state came of that.", "Only its likeliest places and some random ones were calculated, so a lower one may have been missed.", "Only the nearest neighbours are listed, so longer bonds may be left out.", "Every value leaves out spin–orbit coupling, which in r²SCAN narrows the host's gap by 0.12 eV (6%).", "The host was relaxed with its symmetry kept. On a coarser k-mesh that both codes took, VASP's gap with the supercell's PAW files differs from our DFT code's in HSE06 by −0.019 eV (−0.7%), and in DD-RSH-CAM by −0.023 eV (−0.7%).", "DD-RSH-CAM's share of exact exchange comes from the electronic permittivity in r²SCAN, and wasn't made self-consistent. Fitted to the screening in the random-phase approximation on r²SCAN's bands, its inverse range is 1.22 Å⁻¹.", "The search can still miss a lower structure. In 91 settled defects of a random sample, twelve further random starting structures at each charge that they held lowered the least energy at some Fermi level by over 0.1 eV in 11, in r²SCAN's first supercell. The median of those falls was 0.4 eV (17% of the gap), and the largest 1.9 eV. Counting unstable charges too, 27 of 424 states fell by over 0.1 eV. This record's search had one more round than was tested there, and how often that still misses a structure wasn't measured.", "At a charge of +1, the search's last stage replaced its earlier state, for a gain of under 0.5 eV. That earlier state could still be the lower in a larger supercell or a hybrid.", "To scale any error here, 0.1 eV is 4% of this crystal's gap in HSE06. The tests and other runs of ours that the methods' notes cite mostly used earlier builds of the programs."], "on r²SCAN": ["Aligned by the mean electrostatic potential, HSE06's valence-band top lies 0.34 eV below r²SCAN's, and its conduction-band bottom 0.20 eV above r²SCAN's, whose gap is 1.95 eV with the supercell's settings. Unless it is said below, a deep level stays put while those edges move, so its depth changes by that edge's shift.", "With r²SCAN, VASP also relaxed the states that are stable or nearly so in a larger supercell, of 128 atoms whose images lie 16.1 Å apart, and corrected them likewise. That changed their energies by +0.04 eV at +1, +0.03 eV at 0, −0.01 eV at 0 with the electron trapped and +0.04 eV at −1. The results include those changes, while the structures and the relaxation that follows a capture are the first cell's. Any other charge takes the change of the nearest one that was repeated without a trapped carrier. Counting from the valence-band top, the first cell alone gave (+1/−1) at 1.64 eV.", "The level (+1/−1) takes more than one electron at once (negative U), and there the charge 0 lies 0.31 eV higher with its electron self-trapped (and its self-interaction taken out).", "At a charge of +1, it has 1 Se at 1.49 Å, and one Zn atom has moved 0.7 Å away from it. At a charge of −1, it has 1 Zn at 1.66 Å and 1 Mg at 1.95 Å, and one Zn atom has moved 0.8 Å towards it.", "The following capture's numbers are only for information, and aren't settled, since one of its two states is never stable. At a charge of 0 the defect can capture a hole from the valence-band top, which frees 1.96 eV. The atoms then move, by 3.9 amu^½ Å in mass-weighted distance, and give 0.92 eV to phonons, so the emission peaks at 1.03 eV. Of that relaxation, 0.08 eV is the correction for the cell's size, mostly for the ions' polarisation beyond it. The motion and its forces are only those within the cell. By the forces that set off that motion, the phonons' mean energy is 140 meV, and so the Huang–Rhys factor is 6.6. That makes the band 0.85 eV wide at half its height in the cold, and 0.85 eV at 300 K. The two states' parabolas cross 0.29 eV up, which is the classical barrier to capture without light. Any error in HSE06's gap passes into these energies. This capture is at the level (+1/0), 1.96 eV above the valence-band top and 0.54 eV below the conduction-band bottom. That isn't among the levels above, since the state at a charge of 0 misses being stable by 0.31 eV where it comes nearest. In that state the electron traps itself. 37% of its orbital is on one Se, with 20% on one Zn and 12% on one H nearby. The Se's bond to H, of 1.49 Å, lengthens by 0.29 Å, and its 3 bonds to Zn, of 2.53 Å, shorten by 0.09 Å. The Se moves 0.21 Å relative to those neighbours.", "With the Fermi level at the valence-band top, the formation energy is 2.65 eV at a charge of 0. By these runs that charge is never stable.", "H₂ is taken as no richer than at 1000 K and 1 bar, and all else is at 0 K.", "HSE06 often makes so wide a gap too narrow, by a few tenths of an eV or, in the widest, by over 2 eV, so levels may lie further from one edge or both than is given, and one just inside the true gap may be missed. The edges' error also passes into the formation energies of charged states, and of those with a shallow or localised carrier.", "The chemical potentials rest on energies at 0 K in r²SCAN, by our DFT code, of the elements, the host and any competing phases, each relaxed within its symmetry and searched for lower magnetic states in small cells. Those phases were picked from lists of known and predicted crystals by earlier calculations and learned potentials' estimates, so one may have been missed. Unmeasured cells that seem to be only the host with a little of the guest weren't counted."], "on HSE06": ["Our DFT code then relaxed the perfect cell and four of the defect's structures in HSE06, on the same lattice. The perfect cell's atoms hardly moved. The valence-band top and the gap of 2.50 eV are HSE06's by our DFT code for the crystal's own cell, whose atoms were relaxed likewise, but on a k-mesh and with its symmetry kept. That hardly changed the gap.", "At each structure's end our DFT code searched for a lower electronic state, with the net spin free. The atoms were held in that search, so it can miss a state that is lower only once they have moved. For the states that count it found none more than 0.03 eV lower.", "With r²SCAN, VASP also relaxed the states that are stable or nearly so in a larger supercell, of 128 atoms whose images lie 16.1 Å apart, and corrected them likewise. That changed their energies by +0.04 eV at +1, −0.01 eV at 0 and +0.04 eV at −1. HSE06 wasn't run in that cell, and its energies at those charges are given the same changes. Any other charge takes the change of the nearest one that was repeated without a trapped carrier. Where its own electron is spread and not trapped, that state takes the change of the one without it.", "As the Fermi level rises through the gap, the defect's charge goes from +1 to −1. (+1/−1) lies 1.71 eV above the valence-band top and 0.79 eV below the conduction-band bottom. It takes more than one electron at once (negative U), and there the charge 0 lies 0.59 eV higher.", "Counting from the valence-band top, the study from r²SCAN's energies, in the same gap, has (+1/−1) at 1.65 eV.", "At a charge of +1, it has 1 Se at 1.48 Å, and one Zn atom has moved 0.8 Å away from it. At a charge of −1, it has 1 Zn at 1.69 Å and 1 Mg at 1.96 Å, and one Zn atom has moved 0.8 Å towards it.", "The defect's own relaxation in HSE06 gained 0.01 eV at +1, 0.02 eV at 0 and 0.02 eV at −1.", "From H₂ gas at 1000 K and 1 bar, whatever else that would form, H⁺ costs 0.69 eV with the Fermi level at the valence-band top.", "HSE06 often makes so wide a gap too narrow, by a few tenths of an eV or, in the widest, by over 2 eV, so levels may lie further from one edge or both than is given, and one just inside the true gap may be missed."], "on DD-RSH-CAM": ["Our DFT code then relaxed the perfect cell and four of the defect's structures in DD-RSH-CAM, on the same lattice. The perfect cell's atoms moved by up to 0.01 Å, which gained 0.02 eV, and the defect's structures were given the same moves beforehand. The valence-band top and the gap of 3.20 eV are DD-RSH-CAM's by our DFT code for the crystal's own cell, whose atoms were relaxed likewise, but on a k-mesh and with its symmetry kept. That hardly changed the gap. DD-RSH-CAM's share of exact exchange falls from 100% at short range to 16% at long range, which is the inverse of the crystal's electronic permittivity, and is half way between at 0.4 Å.", "At each structure's end our DFT code searched for a lower electronic state, with the net spin free. The atoms were held in that search, so it can miss a state that is lower only once they have moved. For the states that count it found none more than 0.03 eV lower.", "With r²SCAN, VASP also relaxed the states that are stable or nearly so in a larger supercell, of 128 atoms whose images lie 16.1 Å apart, and corrected them likewise. That changed their energies by +0.04 eV at +1, −0.01 eV at 0 and +0.04 eV at −1. DD-RSH-CAM wasn't run in that cell, and its energies at those charges are given the same changes. Any other charge takes the change of the nearest one that was repeated without a trapped carrier. Where its own electron is spread and not trapped, that state takes the change of the one without it.", "As the Fermi level rises through the gap, the defect's charge goes from +1 to −1. (+1/−1) lies 2.03 eV above the valence-band top and 1.17 eV below the conduction-band bottom. It takes more than one electron at once (negative U), and there the charge 0 lies 0.53 eV higher.", "Counting from the valence-band top, the study from r²SCAN's energies, in HSE06's gap of 2.5 eV, has (+1/−1) at 1.65 eV. That puts (+1/−1) 0.85 eV below HSE06's conduction-band bottom.", "At a charge of +1, it has 1 Se at 1.47 Å, and one Zn atom has moved 0.8 Å away from it. At a charge of −1, it has 1 Zn at 1.73 Å and 1 Mg at 1.94 Å, and one Zn atom has moved 0.7 Å towards it.", "The defect's own relaxation in DD-RSH-CAM gained 0.02 eV at +1, 0.08 eV at 0 and 0.03 eV at −1.", "From H₂ gas at 1000 K and 1 bar, whatever else that would form, H⁺ costs 0.44 eV with the Fermi level at the valence-band top."]}, "run_times": ["HSE06 single point, with a search for lower states, in our DFT code (64 atoms): 770 s on 8 vCPUs (Intel Xeon).", "HSE06 relaxation, with a search for lower states, in our DFT code, 5 runs (64 to 65 atoms): 260 to 2,855 s each on 8 vCPUs (AMD EPYC, Intel Xeon).", "HSE06 band edges of the host in our DFT code, 2 runs (16 atoms): 83 to 148 s each on 16 vCPUs (AMD EPYC, Intel Xeon).", "HSE06 relaxation of the host's own cell in our DFT code (16 atoms): 105 s on 8 vCPUs (Intel Xeon).", "DD-RSH-CAM single point, with a search for lower states, in our DFT code (64 atoms): 937 s on 8 vCPUs (Intel Xeon).", "DD-RSH-CAM relaxation, with a search for lower states, in our DFT code, 5 runs (64 to 65 atoms): 1,454 to 4,926 s each on 8 vCPUs (Intel Xeon).", "DD-RSH-CAM band edges of the host in our DFT code, 2 runs (16 atoms): 98 to 236 s each on 16 vCPUs (AMD EPYC).", "DD-RSH-CAM relaxation of the host's own cell in our DFT code (16 atoms): 224 s on 8 vCPUs (Intel Xeon).", "HSE06 single point of a reference in our DFT code (2 atoms): 5 s on 8 vCPUs (AMD EPYC).", "DD-RSH-CAM single point of a reference in our DFT code (2 atoms): 10 s on 8 vCPUs (Intel Xeon).", "r²SCAN single point, with a search for lower states, in our DFT code, 3 runs (64 to 65 atoms): 56 to 223 s each on 8 vCPUs (AMD EPYC, Intel Xeon).", "r²SCAN single point of a reference in our DFT code (2 atoms): 4 s on 8 vCPUs (AMD EPYC).", "G₀W₀ of the host in our DFT code (16 atoms): 46 s on 16 vCPUs (Intel Xeon).", "G₀W₀ of a doped supercell in our DFT code, 2 runs (65 atoms): 139 to 251 s each on 16 vCPUs (Intel Xeon)."]}